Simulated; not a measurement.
{"formula": "LaHfTaIr2", "space_group": "I-4m2", "property": "plasma frequency and Fermi velocity", "method": {"name": "r²SCAN", "program": "The DFT code and BoltzTraP2 26.3.1", "known_error": "In our tests on 28 metals, its plasma frequencies missed the measured ones by 13% in the median and were mostly too high, most of all in the magnets Fe and FeSn, at 1.7 and 2.6 times the measured."}, "notes": ["BoltzTraP2 interpolated the bands from 3053 irreducible k-points. The sums over the Fermi surface are at 300 K, without spin–orbit coupling. The plasma frequency is Drude's, unscreened. All electrons are taken to have one mean free path λ, which isn't calculated. Correlations that make electrons heavier are left out."], "values": {"plasma_frequency_eV": 4.07, "rms_fermi_velocity_1e5_m_per_s": 4.97, "resistivity_times_mean_free_path_1e-16_ohm_m2": 15.1, "lowest_plasma_frequency_eV": 3.01, "highest_plasma_frequency_eV": 4.51, "resistivity_times_mean_free_path_along_best_axis_1e-16_ohm_m2": 12.5, "resistivity_times_mean_free_path_along_worst_axis_1e-16_ohm_m2": 25.6}, "structure": {"cell": {"a": 4.496, "c": 10.759}, "sites": [["La", "2a", 0, 0, 0], ["Hf", "2c", 0, 0.5, 0.25], ["Ta", "2d", 0, 0.5, 0.75], ["Ir", "4e", 0, 0, 0.3758]], "relaxed_in": "r²SCAN", "starting_structure": "a calculated one from the Alexandria database"}, "ground_state": {"method": "r²SCAN", "program": "dft", "energy_above_hull_meV_per_atom": 9, "magnetic_order": "none"}, "notes_on_the_results": {"notes": ["The plasma frequency is 4.51 eV in the ab plane and 3.01 along c, with a root mean square of 4.07. On their own k-mesh, these sums have 0.56 states per eV and atom at the Fermi level.", "The resistivity times λ is 12.5 × 10⁻¹⁶ Ω m² in the ab plane and 25.6 along c, with a harmonic mean of 15.1."]}, "run_times": {"this_property": ["r²SCAN single point with band energies, 6 runs (5 atoms, 400 k-points): from 17 s (bands at 89 k-points) to 36 s (bands at 320 k-points) on 4 vCPUs (AMD EPYC), summing to 2.9 min.", "r²SCAN single point with band energies, 4 runs (5 atoms, 400 k-points): from 13 s (bands at 444 k-points) to 26 s (bands at 1,526 k-points) on 16 vCPUs (AMD EPYC), summing to 87 s.", "BoltzTraP2, band interpolation and Boltzmann transport, 5 runs (5 atoms, 4 bands): from 4 s (89 irreducible k-points) to 58 s (3,053 irreducible k-points) on 4 vCPUs (AMD EPYC), summing to 81 s.", "Together these used 40 vCPU-minutes."]}}